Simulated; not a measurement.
{"property": "migration barrier of a dopant or an impurity", "host": "TaC", "host_structure": "rock-salt", "guest": "Ni", "defect": "Ni on a site of Ta, paired with a vacancy of Ta", "definition": "The highest point of the lowest path that was found on which the guest can travel without end in at least one direction, counted from the defect's lowest form (a form is a relaxed local minimum). As for diffusion in equilibrium, the path needn't pass through that form, though a guest that starts there has to get out of it first. Only paths on which the vacancy stays within 4.5 Å of the guest's site count, so the path has any way that the vacancy needs round the guest as well as their exchange. At most one host atom may be on a site of another element, and it has to stay near the guest. It leaves out the energy to form the vacancy.", "method": "Plane-wave PAW DFT in our DFT code, on the host's r²SCAN lattice, with the supercell fixed and all atoms free. Forms were relaxed from many starts and joined by climbing-image elastic bands, in r²SCAN at 420 eV, in 128 sites with 2×2×2 k-points. In all it took 40 relaxations and 57 bands in r²SCAN. r²SCAN's barrier is from single points on the deciding structures, at 520 eV with 4×4×4 k-points. It has no spin polarisation. There is no zero-point, thermal, spin–orbit or added dispersion term.", "known_errors": "r²SCAN missed 10 measured activation energies of solutes in Cu and Al by 0.23 eV on average (at worst 0.56 too low). No other host was checked. The search can miss a lower form or path. A second one, with other random starts and twice the effort, moved 3 of 97 barriers by over 0.1 eV. VASP, on the same structures, came within 0.02 eV of 18 r²SCAN barriers of closed-shell defects in hosts with a gap, on average, and 0.11 at worst.", "migration_barrier_eV": {"r2SCAN": 3.71}, "r2SCAN_barrier_is_for_travel": "in all three dimensions", "highest_hop_in_which_the_guest_moves": {"top_over_the_lowest_form_eV": {"r2SCAN": 0.42}, "top_over_its_own_lower_end_in_r2SCAN_as_relaxed_eV": 0.33}, "directions": {"about": "These are r²SCAN's as relaxed, and those by extent count from form A. Directions and planes are in the conventional cell, and stand for their equivalents, which together may span more dimensions than one path does. All but the lowest had a lighter search, and so are upper bounds.", "r2SCAN_barriers_by_extent_of_travel_eV": {"in all three dimensions": 3.64}}, "path": {"about": "Structures and energies here are r²SCAN's as relaxed, before the final single points, and energies count from form A. A letter stands for all of a form's copies by symmetry, and a hop may be taken either way. Up to five of the lowest forms are listed, with those on the path. Other atoms than those named may lie well off their sites.", "forms": {"A": {"r2SCAN_energy_eV": 0.0, "is": "Ni 0.6 Å from a site of Ta, with a site of Ta empty 4.5 Å from its own. Nearest to the guest are 3 C at 1.96 to 2.07 Å."}, "B": {"r2SCAN_energy_eV": 0.14, "is": "Ni 0.8 Å from a site of Ta, with a site of Ta empty 3.2 Å from its own. Nearest to the guest are 2 C at 1.87 Å and 1 C at 2.29 Å."}, "C": {"r2SCAN_energy_eV": 1.64, "is": "Ni 0.6 Å from a site of Ta, with a site of C empty 3.9 Å from its own, and a host atom on another element's site. Nearest to the guest are 3 C at 1.98 to 2.00 Å and 1 C at 2.35 Å."}, "D": {"r2SCAN_energy_eV": 1.72, "is": "Ni 0.7 Å from a site of Ta, with a site of Ta empty 3.2 Å from its own. Nearest to the guest are 3 C at 1.87 to 2.05 Å."}, "E": {"r2SCAN_energy_eV": 1.9, "is": "Ni between the sites, which leaves two sites empty, 3.2 Å apart. Nearest to the guest are 1 C at 1.90 Å and 2 C at 2.14 to 2.15 Å."}}, "hops": [{"hop": 1, "between": ["B", "B"], "largest_moves": "Ta by 3.0 Å and Ni by 0.7 Å", "r2SCAN_energies_along_it_eV": [0.14, 0.43, 1.0, 3.01, 3.64, 3.63, 3.43, 2.13, 0.6, 0.35, 0.14], "is_the_highest": true, "its_moments_or_occupations_change_on_the_way": true}, {"hop": 2, "between": ["B", "B"], "largest_moves": "Ni by 1.5 Å", "r2SCAN_energies_along_it_eV": [0.14, 0.29, 0.46, 0.28, 0.17]}], "a_sequence_of_hops_that_repeats": [1, 2], "at_the_highest_saddle": "Nearest to the guest are 2 C at 1.90 to 1.94 Å and 1 C at 2.19 Å."}, "r2SCAN_as_relaxed_by_sites_in_the_supercell_eV": {"128": 3.64}, "structures": {"about": "The cells are the host's r²SCAN ones. The atoms are those within 4.5 Å of the guest, in Å from it, as r²SCAN relaxed them. The saddle needn't lie beside the lowest form.", "space_group": "Fm-3m (225)", "conventional_cell_ang": [[4.462, 0.0, 0.0], [0.0, 4.462, 0.0], [0.0, 0.0, 4.462]], "supercell_ang": [[0.0, 8.924, 8.924], [8.924, 0.0, 8.924], [8.924, 8.924, 0.0]], "lowest_form": ["Ni 0.00 0.00 0.00", "C -0.40 1.91 -0.19", "C 1.91 -0.41 -0.19", "C -0.38 -0.39 1.99", "C -0.40 -0.41 -2.43", "Ta 1.86 1.85 -0.20", "C -2.68 -0.41 -0.19", "C -0.40 -2.69 -0.19", "Ta -0.39 1.77 2.08", "Ta 1.77 -0.40 2.08", "Ta -0.38 1.77 -2.38", "Ta 1.78 -0.39 -2.38", "Ta -2.61 1.78 -0.18", "Ta 1.79 -2.62 -0.18", "Ta -2.54 -0.40 2.05", "Ta -0.39 -2.55 2.05", "C 1.85 1.84 2.05", "Ta -2.58 -0.41 -2.38", "Ta -0.40 -2.58 -2.38", "C 1.84 1.83 -2.41", "Ta -2.58 -2.59 -0.20", "C -2.61 1.83 2.04", "C 1.84 -2.62 2.04", "C -2.62 1.83 -2.41", "C 1.84 -2.63 -2.41", "Ta -0.40 4.08 -0.18", "Ta 4.09 -0.41 -0.18", "C -2.62 -2.63 2.04", "C -2.62 -2.63 -2.41", "C 1.84 4.07 -0.18", "C 4.07 1.84 -0.18"], "highest_saddle": ["Ni 0.00 0.00 0.00", "C -1.84 0.13 0.47", "C 0.51 0.12 -1.87", "C 0.50 -2.08 0.45", "C 0.55 2.25 0.58", "Ta -1.80 0.13 -1.84", "Ta 1.99 0.95 1.52", "Ta 0.48 -2.06 -1.74", "Ta -1.72 -2.09 0.45", "C 0.47 0.19 2.74", "Ta 0.57 2.29 -1.72", "Ta -1.72 2.32 0.46", "C 2.98 -0.11 0.21", "Ta -1.74 0.12 2.70", "C -1.75 -2.10 -1.78", "Ta 2.73 0.16 -1.81", "Ta 0.57 -2.05 2.63", "C -1.72 2.35 -1.77", "Ta 2.71 -2.15 0.48", "C -1.72 -2.09 2.68", "Ta 0.33 2.53 2.83", "C 2.73 -2.12 -1.80", "C -1.79 2.37 2.70", "Ta -3.99 0.12 0.46", "C 2.73 2.34 -1.82", "Ta 0.50 0.12 -4.06", "C -3.98 0.12 -1.79", "C 2.73 -2.13 2.68", "C -1.75 0.13 -4.03", "Ta 0.51 -4.38 0.45"]}, "warnings_in_any_run_including_those_set_aside": {"cutoff_below_recommended": "The cutoff of 420 eV is below the recommended 500 eV.", "neb_end_point": "The last end point has a residual force of 0.231 eV/Å, so the barrier from this end point is underestimated.", "neb_electronic_states": "The barrier may be based on energies from two different electronic states."}, "run_times": ["a stretch of the search, which is many r²SCAN relaxations and elastic bands, in our DFT code, 10 runs (127 atoms): 1,587 to 6,641 s each on 16 vCPUs (AMD EPYC).", "r²SCAN single point, at the higher cutoff and on the finer mesh, in our DFT code, 4 runs (127 atoms): 314 to 478 s each on 16 vCPUs (AMD EPYC)."]}